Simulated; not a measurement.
{"formula": "LaZrS3", "space_group": "Cmcm", "property": "Bader charges", "method": {"name": "r²SCAN, with Bader's analysis of the density", "program": "our DFT code", "known_error": "In our tests on over 100 crystals, our DFT code's and VASP's mean charges of an element differed by 0.01 e in the median, and by about 0.3 e at most, in perchlorates, where our DFT code's match a calculation with all the electrons."}, "notes": ["Sites are numbered by element in the order of the structure's list, and are given only where an element's atoms differ by 0.05 e or more.", "A Bader charge is not an oxidation state: in a salt it's usually smaller, and in an alloy it also counts how the atoms share the space.", "Our own script averages the atoms' charges, and gives any maximum of the density on a bond between two like atoms of a non-metal or metalloid to those atoms.", "Electrons between the atoms, as in an electride, count as an atom's unless the density has a maximum there."], "structure": {"cell": {"a": 3.822, "b": 12.279, "c": 9.485}, "sites": [["La", "4c", 0, 0.2483, 0.25], ["Zr", "4a", 0, 0, 0], ["S", "4c", 0, 0.9279, 0.25], ["S", "8f", 0, 0.3615, 0.5592]], "relaxed_in": "r²SCAN", "starting_structure": "a calculated one from the Open Quantum Materials Database"}, "values": {"mean_charges_e": {"La": 1.85, "Zr": 2.01, "S": -1.29}, "charges_of_unlike_sites_e": {"S1": -1.25, "S2": -1.3}, "mean_basin_volumes_Å3": {"La": 20.4, "Zr": 13.3, "S": 25.8}}, "ground_state": {"method": "r²SCAN", "program": "our DFT code", "energy_above_hull_meV_per_atom": 28, "magnetic_order": "none"}, "run_times": {"this_property": ["Our DFT code, r²SCAN single point with Bader charges (10 atoms, 432 k-points): 29 s on 4 vCPUs (AMD EPYC)."]}}